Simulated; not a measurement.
{"formula": "CaMgSiO4", "space_group": "Pnma", "property": "electric field gradients and quadrupole couplings", "method": {"name": "r²SCAN", "program": "dft", "known_error": "In our tests on 74 crystals, 83 quadrupole couplings of various elements lay typically 10% from the measured ones, and within 25% four times in five, though small ones can be far off."}, "notes": ["The gradients are for atoms at rest. Vzz is the tensor's principal value of largest size. A coupling is the size of eQVzz/h, for the isotope's tabulated quadrupole moment Q (Stone, IAEA, INDC(NDS)-0833, 2021). A site's number counts its element's sites in the structure's order.", "The remaining notes are on the crystal's structure and ground state.", "A crystal with this formula and space group has been made, but this one began from another, predicted structure, and needn't have the same arrangement of atoms.", "The gap in r²SCAN is typically 20 to 30% too narrow, by our tests."], "caution": "Some of these results are doubtful; see the notes after them.", "values": {"sites": {"Ca": {"Vzz_1e21_V_per_m2": -3.67, "asymmetry": 0.99, "isotope": "43Ca", "quadrupole_coupling_size_MHz": 3.62, "highest_NQR_line_MHz": 0.694}, "Mg": {"Vzz_1e21_V_per_m2": 2.89, "asymmetry": 0.98, "isotope": "25Mg", "quadrupole_coupling_size_MHz": 13.9, "highest_NQR_line_MHz": 3.69}, "Si": {"Vzz_1e21_V_per_m2": -0.6, "asymmetry": 0.65}, "O1": {"Vzz_1e21_V_per_m2": 4.03, "asymmetry": 0.03, "isotope": "17O", "quadrupole_coupling_size_MHz": 2.5, "highest_NQR_line_MHz": 0.749}, "O2": {"Vzz_1e21_V_per_m2": 4.16, "asymmetry": 0.08, "isotope": "17O", "quadrupole_coupling_size_MHz": 2.58, "highest_NQR_line_MHz": 0.772}, "O3": {"Vzz_1e21_V_per_m2": 4.2, "asymmetry": 0.22, "isotope": "17O", "quadrupole_coupling_size_MHz": 2.6, "highest_NQR_line_MHz": 0.773}}}, "structure": {"cell": {"a": 9.054, "b": 6.77, "c": 5.167}, "sites": [["Ca", "4c", 0.1449, 0.25, 0.475], ["Mg", "4a", 0, 0, 0], ["Si", "4c", 0.3192, 0.25, 0.9676], ["O", "4c", 0.1384, 0.25, 0.9432], ["O", "4c", 0.3801, 0.25, 0.2664], ["O", "8d", 0.1188, 0.5591, 0.3132]], "relaxed_in": "r²SCAN", "starting_structure": "a calculated one from the Alexandria database"}, "ground_state": {"method": "r²SCAN", "program": "dft", "energy_above_hull_meV_per_atom": 45, "magnetic_order": "none"}, "notes_on_the_results": {"notes": ["Where the asymmetry is near 1, Vzz's sign and axis say little.", "The remaining notes are on the crystal's structure and ground state.", "The crystal lies 45 meV per atom above another structure of this formula, a measured one (COD 2101344) in space group Pnma too but with its atoms arranged differently."]}, "run_times": {"this_property": ["r²SCAN single point with electric field gradients (28 atoms, 120 k-points): 8 s on 16 vCPUs (AMD EPYC)."]}}